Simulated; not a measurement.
{"formula": "CaPd2P2", "space_group": "I4/mmm", "property": "Raman spectrum", "method": {"name": "harmonic modes at Γ, from force constants by perturbation theory in r²SCAN", "program": "The DFT code, with our own scripts for the modes and their symmetries", "known_error": "In our tests on 8 metals, half of 23 measured Raman lines were met within 2.1%, but three were 13 to 15% off."}, "notes": ["Only a few kinds of bond are examined in naming a mode's motion, so it may also stretch others.", "The lines' areas aren't calculated.", "The k-points can move a metal's low modes far: in our tests a denser mesh raised one by half in one metal, and made a large imaginary one real in another."], "caution": "Some of these results are doubtful; see the notes after them.", "values": {"lines_allowed_by_symmetry": 4, "strongest_line_cm-1": null, "strongest_line_percent_of_area": null, "strongest_line_efficiency_1e-9_per_cm_per_sr": null, "total_efficiency_1e-9_per_cm_per_sr": null, "lines": [{"frequency_cm-1": 69, "symmetry": "B1g", "kinetic_energy_and_motion": "Pd 100%"}, {"frequency_cm-1": 112, "symmetry": "Eg", "kinetic_energy_and_motion": "Pd 91%"}, {"frequency_cm-1": 266, "symmetry": "Eg", "kinetic_energy_and_motion": "P 91%; turns P₂ groups"}, {"frequency_cm-1": 456, "symmetry": "A1g", "kinetic_energy_and_motion": "P 100%; stretches P–P"}], "optical_modes_by_where_symmetry_allows_them": {"Raman": "A1g + B1g + 2Eg", "infrared": "2A2u + 2Eu"}}, "structure": {"cell": {"a": 4.143, "c": 9.705}, "sites": [["Ca", "2a", 0, 0, 0], ["Pd", "4d", 0, 0.5, 0.25], ["P", "4e", 0, 0, 0.3884]], "relaxed_in": "r²SCAN", "starting_structure": "a calculated one from the Materials Project"}, "ground_state": {"method": "r²SCAN", "program": "dft", "energy_above_hull_meV_per_atom": 0, "magnetic_order": "none"}, "notes_on_the_results": {"notes": ["In r²SCAN the crystal has no gap, so any laser would be in resonance.", "A separate calculation of its harmonic spectrum, by frozen waves, found no imaginary mode at its own wavevectors.", "The remaining notes are on the crystal's structure and ground state.", "Learned potentials relaxed some other structures of this formula and put them higher, and DFT didn't calculate them, so one may still be lower."]}, "run_times": {"this_property": ["r²SCAN DFPT Γ-point phonons with their ground state (5 atoms, 1,125 k-points): 81 s on 16 vCPUs (AMD EPYC)."]}}